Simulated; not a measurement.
{"formula": "Li4ErY3Se8", "space_group": "R-3m", "property": "band gap", "method": {"name": "HSE06, without phonons or spin–orbit coupling", "program": "our DFT code", "known_error": "In our tests on six semiconductors with 4f electrons in the core, HSE06's gap was narrower than the measured one, mostly an edge of absorption, by 0.35 eV on average and by up to 0.6."}, "notes": ["Whether the gap is direct is left open, since the calculated cell is nearly 4 copies of a smaller one, whose bands it folds together.", "Real 4f levels can lie within the gap, and absorb light below it.", "The remaining notes are on the crystal's structure and ground state.", "Er is calculated as trivalent, with its 4f electrons held in the core, so their moment and levels are left out. Its PAW file is pslibrary's, regenerated with an added f projector that was set by agreement with VASP."], "structure": {"cell": {"a": 8.104, "c": 19.466}, "sites": [["Li", "3a", 0, 0, 0], ["Li", "9e", 0.5, 0, 0], ["Er", "3b", 0, 0, 0.5], ["Y", "9d", 0.5, 0, 0.5], ["Se", "6c", 0, 0, 0.2507], ["Se", "18h", 0.1654, 0.8346, 0.5836]], "relaxed_in": "r²SCAN", "starting_structure": "a calculated one from the Alexandria database"}, "values": {"band_gap_eV": 2.39, "gap_type": null, "least_direct_gap_eV": null}, "ground_state": {"method": "r²SCAN", "program": "our DFT code", "energy_above_hull_meV_per_atom": 0, "band_gap_eV": 1.99, "magnetic_order_without_4f_moments": "none"}, "run_times": {"this_property": ["Our DFT code, HSE06 single point with band energies (16 atoms, 3×3×3 k-mesh, bands at 3 k-points): 96 s on 16 vCPUs (Intel Xeon)."]}}